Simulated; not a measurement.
{"formula": "HoVO4", "space_group": "I4_1/amd", "property": "relaxed structure and ground state", "method": {"name": "optB86b-vdW", "program": "VASP 6.6.1", "in_general": "The crystal is relaxed with density functional theory in VASP, a plane-wave PAW code, using optB86b-vdW, a nonlocal van der Waals functional, with spin. DFT starts from a learned potential's guess (PET-MAD or PET-OMat) where that lies near the starting structure, and from the starting structure too where the guess goes far. A few collinear magnetic orders are tried wherever a moment survives, and the relaxation keeps the starting symmetry unless such an order lowers it. All this is at 0 K, for perfectly ordered crystals, without zero-point energy, spin–orbit coupling or a Hubbard U. VASP gives the energies, forces and stresses, and our own optimiser moves the atoms and the cell, with the stress corrected for the finite cutoff.", "caveats": ["Holding 4f in the core can leave false steps in formation energy against La and Lu, which keep it in the valence. We haven't measured them in optB86b-vdW. A frozen 4f shell overstates the lanthanides' contraction. In our r²SCAN tests against measured cells, insulators' volumes were typically 2% too large with Pr or Nd and 1 to 2% too small with Dy to Tm, against 0.5% too large with Y, La or Lu.", "Our PAW files hold the 4f electrons of Ho in the core, as those of a trivalent ion, so its 4f moments and levels are left out unless a method treats that shell by name."]}, "notes": ["Ho is calculated as trivalent, with its 4f electrons held in the core, so their moment and levels are left out.", "Holding 4f in the core can leave false steps in formation energy against La and Lu, which keep it in the valence. We haven't measured them in optB86b-vdW. A frozen 4f shell overstates the lanthanides' contraction. In our r²SCAN tests against measured cells, insulators' volumes were typically 2% too large with Pr or Nd and 1 to 2% too small with Dy to Tm, against 0.5% too large with Y, La or Lu."], "values": {"volume_Å3_per_atom": 13.18, "density_g_per_cm3": 5.88, "formation_energy_eV_per_atom": -3.217, "band_gap_eV": 2.9, "least_direct_gap_eV": 2.9, "magnetic_order_without_4f_moments": "none"}, "structure": {"origin_choice": 2, "cell": {"a": 7.107, "c": 6.262}, "sites": [["Ho", "4a", 0, 0.75, 0.125], ["V", "4b", 0, 0.25, 0.375], ["O", "16h", 0, 0.0646, 0.1999]], "relaxed_in": "optB86b-vdW", "starting_structure": "a measured one from the Crystallography Open Database", "before_relaxation": {"space_group": "I4_1/amd", "origin_choice": 2, "cell": {"a": 7.121, "c": 6.293}, "sites": [["Ho", "4a", 0, 0.75, 0.125], ["V", "4b", 0, 0.25, 0.375], ["O", "16h", 0, 0.064, 0.203]]}}, "measured": ["Measured at an unlisted temperature: a = 7.121 Å and c = 6.293 Å (Fuess and Kallel, Journal of Solid State Chemistry 5, 11, 1972; COD 1526061). The relaxed volume is 0.9% smaller. In the measured cell, the relaxed fractional coordinates put every atom within 0.02 Å of its measured place."], "notes_on_the_results": {"notes": ["Relaxed HoVO₄: space group I4_1/amd, 12 atoms in the primitive cell, 13.18 Å³ per atom, 5.88 g/cm³", "Neighbours: Ho has 8 O (4 at 2.28 and 4 at 2.42 Å) [distorted HoO₈ triangular dodecahedron]. V has 4 O at 1.71 Å [VO₄ tetrahedron, angles 100 to 114°]. O has 1 V at 1.71 Å and 2 Ho at 2.28 and 2.42 Å. The shortest Ho–V distance is 3.13 Å, Ho–Ho 3.88 Å and V–V 3.88 Å.", "Formation energy: −3.217 eV per atom, from hcp Ho (space group P6_3/mmc), bcc V (space group Im-3m) and O₂ molecules.", "Magnetism: no moments survive from a start with parallel spins. Ho's 4f moment is left out, since its 4f electrons are held in the core.", "Band gap (optB86b-vdW): 2.90 eV, direct, at Γ."]}, "run_times": {"this_calculation": ["VASP, optB86b-vdW single point, 2 runs (12 atoms): 47 s (3×3×3 k-mesh, spin-polarised, light settings) and 85 s (5×5×5 k-mesh) on 16 vCPUs (AMD EPYC).", "The learned potential PET-OMat, finite-difference Hessian to precondition DFT's relaxation (12 atoms): 13 s on 4 vCPUs (AMD EPYC).", "VASP, optB86b-vdW relaxation (12 atoms, 3×3×3 k-mesh, 3 steps): 84 s on 16 vCPUs (AMD EPYC).", "VASP, optB86b-vdW single point with band energies (12 atoms, 4×4×4 k-mesh, bands at 79 k-points): 2.4 min on 16 vCPUs (AMD EPYC).", "Together these used 97 vCPU-minutes."]}}